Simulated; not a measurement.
{"formula": "MgSc2MoO6", "space_group": "P1", "property": "effective masses", "method": {"name": "r²SCAN+U without spin–orbit coupling or phonons, as the bare bands' conductivity masses, averaged over each edge's carriers at 300 K", "program": "The DFT code and BoltzTraP2 26.3.1"}, "notes": ["A carrier's mass is the harmonic mean over directions.", "The distance to the next band is the least at one k-point, among the states within 0.1 eV of the edge.", "The moments are held in their order, which a real crystal may have lost at 300 K. Another order, even of nearly the same energy, can halve or double a heavy mass.", "Values are capped at 50 mₑ. A heavier mass is only rough, and the interpolation's noise can make it far too light.", "These masses can depend strongly on the U, and with the same U two codes differed by a quarter in one of our tests. Real carriers in such a crystal may hop as small polarons, which are left out.", "The remaining notes are on the crystal's structure and ground state.", "The gap in r²SCAN+U may be too narrow, but a U on Mo or W can also open a gap in a crystal that is really a metal.", "r²SCAN+U can choose the wrong magnetic order, or give one to a crystal that really has none."], "caution": "Some of these results are doubtful; see the notes after them.", "structure": {"cell": {"a": 5.254, "b": 5.256, "c": 5.57, "alpha": 117.36, "beta": 90.37, "gamma": 119.53}, "sites": [["Mg", "1a", 0, 0, 0], ["Sc", "1a", 0.2052, 0.4234, 0.6326], ["Sc", "1a", 0.7142, 0.4241, 0.1383], ["Mo", "1a", 0.5073, 0.0109, 0.5181], ["O", "1a", 0.1089, 0.505, 0.3098], ["O", "1a", 0.3007, 0.1933, 0.8045], ["O", "1a", 0.3989, 0.1902, 0.3172], ["O", "1a", 0.6018, 0.91, 0.8107], ["O", "1a", 0.7853, 0.9049, 0.3196], ["O", "1a", 0.8987, 0.5106, 0.8154]], "relaxed_in": "r²SCAN+U (U = 2.7 eV on Mo)", "starting_structure": "a calculated one from the Alexandria database"}, "values": {"electron_mass_mₑ": 6.6, "electron_masses_by_direction_mₑ": {"at 5° from c": 3.3, "at 5° from a": 6.8, "normal to the ac plane": "over 50"}, "electron_density_of_states_mass_mₑ": 7.3, "effective_density_of_conduction_states_at_300_K_per_cm3": 4.9e+20, "distance_to_the_next_conduction_band_of_its_spin_eV": 0.86, "hole_mass_mₑ": 17, "hole_masses_by_direction_mₑ": {"at 11° from [011]": 14, "at 20° from [110]": 19, "at 23° from [101]": 20}, "hole_density_of_states_mass_mₑ": 15, "effective_density_of_valence_states_at_300_K_per_cm3": 1.5e+21, "distance_to_the_next_valence_band_of_its_spin_eV": 0.02}, "ground_state": {"method": "r²SCAN+U", "program": "dft", "energy_above_hull_meV_per_atom": 53, "magnetic_order": "antiferromagnetic"}, "notes_on_the_results": {"notes": ["Electrons: 3.26 mₑ at 5° from c, 6.76 at 5° from a and 780 normal to the ac plane, with a harmonic mean of 6.58. Their density-of-states mass, with all bands and valleys, is 7.30 mₑ. At the edge's own wavevector, the next band of its spin lies 0.88 eV higher. Among the states within 0.1 eV of the edge, that vertical distance falls to about 0.86 eV.", "The magnetic cell is twice as large as the crystal's primitive cell. That folds the bands, so the next band can be the same one, brought from another wavevector."], "on_the_method": {"known_error": "We have no test on magnets or on bands as narrow as its electrons' and holes', whose masses depend strongly on the functional and the U, and whose real carriers often hop as small polarons."}}, "run_times": {"this_property": ["r²SCAN+U single point with band energies, 5 runs (20 atoms, 196 k-points, spin-polarised): from 30 s (bands at 1 k-point) to 95 s (bands at 320 k-points) on 16 vCPUs (AMD EPYC), summing to 6.0 min.", "BoltzTraP2, band interpolation and Boltzmann transport (20 atoms, 6 bands, 388 irreducible k-points): 5 s on 4 vCPUs (Intel Xeon).", "Together these used 97 vCPU-minutes."]}}